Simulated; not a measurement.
{"formula": "Ra3CoO5", "space_group": "I4/mcm", "property": "relaxed structure and formation energy", "method": {"name": "r²SCAN+U (U = 2.3 eV on Co)", "program": "dft", "known_error": "On oxides and halides with a U in our tests, it missed measured formation enthalpies by 0.03 eV per atom and volumes by 1% on average."}, "notes": ["One compound that might be among its lowest competing phases, Ra₈Co₇O₂₁ (structure by analogy, space group Fdd2, with 72 atoms in its primitive cell), went uncalculated, so the energy above the hull may be too low.", "DFT took every step of the relaxation. No distortion of lower symmetry was looked for, except any that an order of spins or orbitals brings, so the crystal may be unstable against one.", "The values with spin–orbit coupling rest on a further run, with no atom moved and the spins started along c. All the others leave it out.", "The hull is built from a list of measured and predicted phases of these elements, in the same method. Most of those were relaxed by a learned potential and then loosely by DFT, which in a few left the potential's cell as it was.", "The energies of the metals with a U, and of O₂, F₂ and Cl₂, each have a shift that is fitted to measured formation enthalpies.", "A label such as Ra1 counts that element's sites, in the structure's order.", "The formation energy is relative to bcc Ra, Co's fitted energy and O₂'s fitted energy.", "Our list of phases has no other structure of this formula, so none was compared.", "Nearly all the compounds of Ra from which the hull is built are copies of like elements' compounds, so a missing competing phase is likelier than usual.", "Radium has no stable isotope, so this crystal is radioactive.", "Its gap is called direct or indirect in the zone of the magnetic cell, which is twice as large as the crystal's primitive cell and folds its bands.", "In our tests on oxides, the gap in r²SCAN with a U missed measured ones by 0.5 eV on average, and was about as often too wide as too narrow.", "With spin–orbit coupling a gap in r²SCAN+U is usually too narrow, so it needn't be nearer the real one than the gap without.", "r²SCAN+U can choose the wrong magnetic order, or give one to a crystal that really has none."], "caution": "Some of these results are doubtful; see the notes after them.", "values": {"formation_energy_eV_per_atom": -2.275, "energy_above_hull_meV_per_atom": 0, "band_gap_eV": 0.89, "gap_is_direct": true, "least_direct_gap_eV": 0.89, "density_g_per_cm3": 8.1, "volume_Å3_per_atom": 18.61, "magnetic_order": "antiferromagnetic", "kind_of_order_is_decided_in_this_method": true, "net_moment_μB_per_formula_unit": 0.0, "formation_energy_with_spin_orbit_eV_per_atom": -2.275, "band_gap_with_spin_orbit_eV": 0.79, "dimensions_of_bonding": 3, "is_polar": false, "nearest_neighbours_Å": {"Co–O": 1.8, "Ra–O": 2.74}, "neighbours": {"Ra1": "10 O (2 at 2.96 and 8 at 3.12 Å)", "Ra2": "8 O (2 at 2.74, 2 at 2.77 and 4 at 3.02 Å)", "Co": "4 O at 1.80 Å [CoO₄ tetrahedron]", "O1": "6 Ra (4 at 2.77 and 2 at 2.96 Å)", "O2": "1 Co at 1.80 Å and 5 Ra (1 at 2.74, 2 at 3.02 and 2 at 3.12 Å)"}, "shortest_distances_of_other_pairs_Å": {"Ra–Co": 3.51, "Ra–Ra": 3.78}, "lowest_mixture_of_other_formulas": [{"formula": "RaCoO3", "space_group": "P6_3/mmc", "share_of_atoms": 0.556, "formation_energy_eV_per_atom": -1.898, "structure_is_by_analogy": true}, {"formula": "RaO", "space_group": "Fm-3m", "share_of_atoms": 0.444, "formation_energy_eV_per_atom": -2.601, "structure_is_by_analogy": true}], "energy_above_that_mixture_meV_per_atom": -64}, "structure": {"cell": {"a": 7.521, "c": 11.842}, "sites": [["Ra", "4a", 0, 0, 0.25], ["Ra", "8h", 0.1776, 0.6776, 0], ["Co", "4b", 0, 0.5, 0.25], ["O", "4c", 0, 0, 0], ["O", "16l", 0.1348, 0.6348, 0.3415]], "relaxed_in": "r²SCAN+U (U = 2.3 eV on Co)", "before_relaxation": {"source": "a guess, made by putting other elements into another crystal's structure, with its cell estimated from like compounds, by learned potentials and a fit to DFT's volumes", "space_group": "I4/mcm", "cell": {"a": 7.576, "c": 11.374}, "sites": [["Ra", "4a", 0, 0, 0.25], ["Ra", "8h", 0.1758, 0.6758, 0], ["Co", "4b", 0, 0.5, 0.25], ["O", "4c", 0, 0, 0], ["O", "16l", 0.1374, 0.6374, 0.3437]]}}, "notes_on_the_results": {"notes": ["Through its 10 O, Ra1 shares faces with 8 Ra, edges with 4 Ra and 4 Co, and corners with 10 Ra. Through its 8 O, Ra2 shares faces with 9 Ra, edges with 2 Co, and corners with 6 Ra and 2 Co. Through its 4 O, Co shares edges with 8 Ra, and corners with 4 Ra.", "The relaxed crystal is itself among the listed phases, one built by analogy with a form of Ba₃CoO₅.", "Occupations of the d shells' natural orbitals, out of 1 for each spin, with U = 2.3 eV on Co: Co, majority 1.00 × 2, 0.99 × 3 and minority 0.44 × 2, 0.43, 0.33, 0.31.", "Its band edges weren't searched for again with spin–orbit coupling, so its gap with that may be too wide."]}, "run_times": {"relaxation_and_ground_state": ["r²SCAN+U single point, 6 runs (18 atoms): from 26 s (75 k-points, light settings) to 78 s (75 k-points, spin-polarised, light settings) on 4 vCPUs (Intel Xeon), summing to 5.8 min.", "r²SCAN+U single point, 8 runs (spin-polarised): from 31 s (36 atoms, 32 k-points, light settings) to 2.0 min (36 atoms, 64 k-points) on 16 vCPUs, summing to 6.7 min.", "r²SCAN+U relaxation (18 atoms, 75 k-points, spin-polarised, 9 steps): 2.7 min on 16 vCPUs (Intel Xeon).", "r²SCAN+U single point with band energies, 3 runs (36 atoms, spin-polarised): from 90 s (64 k-points, bands at 5 k-points) to 4.0 min (64 k-points, bands at 64 k-points) on 16 vCPUs (Intel Xeon), summing to 8.6 min.", "r²SCAN+U+SOC single point with band energies (36 atoms, 36 k-points, bands at 11 k-points): 11 min on 16 vCPUs (AMD EPYC).", "Together these used 8.1 vCPU-hours."]}}